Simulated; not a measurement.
{"formula": "CaAl2GeO6", "space_group": "C2/c", "property": "large polarons", "method": {"name": "r²SCAN, by Fröhlich's model and Feynman's solution of it, from the band masses, the Born charges and the vibrations at Γ", "program": "dft", "known_error": "In our tests on six simple semiconductors and halides, the electrons' coupling lay within 20% of the value that follows from measurements in five (listed by Devreese, arXiv:cond-mat/0004497) and was half of it in CuCl (whose measured phonon we took from memory), and holes, edges of d or f bands and compounds of Pb, Bi or Po weren't tested."}, "notes": ["Masses are in electron masses, at the polar phonons' energy from each band edge, and α is the Fröhlich coupling. The model leaves out short-range forces, which can trap a carrier whatever its α.", "Here k is in the reciprocal vectors of the cell that is given.", "The remaining notes are on the crystal's structure and ground state.", "The gap in r²SCAN is typically 20 to 30% too narrow, by our tests."], "caution": "Some of these results are doubtful; see the notes after them.", "structure": {"cell": {"a": 8.641, "b": 10.691, "c": 5.872, "beta": 115.61}, "sites": [["Ca", "4e", 0, 0.1047, 0.25], ["Al", "8f", 0.1291, 0.4246, 0.1658], ["Ge", "4e", 0, 0.8055, 0.25], ["O", "8f", 0.0959, 0.2655, 0.0454], ["O", "8f", 0.1204, 0.4479, 0.4639], ["O", "8f", 0.1333, 0.0856, 0.6925]], "relaxed_in": "r²SCAN", "starting_structure": "a calculated one from the Alexandria database"}, "values": {"electron_frohlich_coupling": null, "electron_polaron_binding_meV": null, "electron_polaron_mass_m_e": null, "hole_frohlich_coupling": null, "hole_polaron_binding_meV": null, "hole_polaron_mass_m_e": null, "mean_longitudinal_polar_phonon_meV": null}, "ground_state": {"method": "r²SCAN", "program": "dft", "energy_above_hull_meV_per_atom": 84, "magnetic_order": "none"}, "notes_on_the_results": {"notes": ["A vibration at Γ is imaginary, at 24i cm⁻¹, so the crystal would distort. That vibration's kinetic energy is 72% Ca and 21% O.", "ε∞ is 2.89. What follows is for the undistorted crystal, and leaves out any vibration that stays imaginary with the long wave's own field. By the others, 1/ε∞ − 1/ε₀, as a mean over directions, is 0.251. The longitudinal polar modes that screen most lie between 11 and 114 meV. One mean stands for them only roughly. Of all this, only ε∞ counts as a value.", "Electrons, at Γ: the conductivity mass is 0.47, and α uses ⟨√m⟩² = 0.47. Summed over the polar modes, α is 3.04, and with a mean phonon of 53 meV the length √(ħ/2mω) is 12.3 Å. The polaron is bound by 168 meV, and its mass is 0.89. None of these numbers for the electrons counts as a value, since the crystal would distort.", "Holes, at Γ: the conductivity mass is 2.7, and α uses ⟨√m⟩² = 4.0. Summed over the polar modes, α is 8.11, and with a mean phonon of 56 meV the length √(ħ/2mω) is 4.1 Å. The polaron is bound by 550 meV, and its mass is 2400. With the band's anisotropy, the coupling is taken to add to the polaron's mass as α = 15.28 would in a round band. By direction and band, the masses run from about 0.92 to 21 or more, so one mass stands for them only roughly. The polaron's binding and mass are unsure, since so strongly coupled a carrier may well trap itself and hop, which a large polaron's model doesn't describe. None of these numbers for the holes counts as a value, since the crystal would distort, and since in r²SCAN another valley at the zone-boundary point k = (0, 1, 0), or a flat stretch of the band, lies within 0.05 eV of their edge, and the model leaves that out."]}, "run_times": {"this_property": ["r²SCAN DFPT Γ-point phonons, permittivity and Born charges with their ground state (20 atoms, 36 k-points, further k-points of its own for the field's response): 23 s on 16 vCPUs (AMD EPYC).", "r²SCAN single point with band energies (20 atoms, 36 k-points, bands at 105 k-points): 9 s on 16 vCPUs (Intel Xeon).", "r²SCAN single point with band energies, 3 runs (20 atoms, 36 k-points): from 10 s (bands at 31 k-points) to 11 s (bands at 16 k-points) on 4 vCPUs (AMD EPYC), summing to 31 s.", "Together these used 11 vCPU-minutes."]}}